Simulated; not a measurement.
{"formula": "BaPuO3", "space_group": "Pm-3m", "property": "a calculation that gave no result", "of": {"calculation": "the phonons' Boltzmann equation", "settings": {"functional": "r2SCAN", "temperature": 300, "grain": 100}}, "method": {"name": "the phonons' Boltzmann equation, for the crystal as relaxed in r²SCAN", "program": "dft"}, "notes": ["The remaining notes are on the crystal's structure and ground state.", "A real form can lie above another if it is made at high pressure or temperature. DFT can also misrank two forms, as r²SCAN puts rutile above anatase, and hcp Co above bcc.", "A partly filled 5f shell has several states in r²SCAN, and a calculation can end in one that is up to 0.1 eV per atom above the lowest, with another gap and another ranking of the magnetic orders.", "r²SCAN puts the filled 5f levels of plutonium too high and the empty ones too low, so the real gap may be much wider than r²SCAN's, as it was by 1.5 to 2 eV in our tests of three dioxides.", "With spin–orbit coupling a gap in r²SCAN is usually too narrow, so it needn't be nearer the real one than the gap without.", "r²SCAN can choose the wrong magnetic order, or give one to a crystal that really has none."], "caution": "Some of these results are doubtful; see the notes after them.", "structure": {"cell": {"a": 4.393}, "sites": [["Ba", "1a", 0, 0, 0], ["Pu", "1b", 0.5, 0.5, 0.5], ["O", "3c", 0, 0.5, 0.5]], "relaxed_in": "r²SCAN", "starting_structure": "a calculated one from the Materials Project"}, "ground_state": {"method": "r²SCAN", "program": "dft", "energy_above_hull_meV_per_atom": 46, "magnetic_order": "antiferromagnetic"}, "notes_on_the_results": {"notes": ["The conductivity isn't settled, since the fitted force constants miss the harmonic forces by 6.9%, where the limit is 5%. That is a failure of the fit, which in a magnet or a metal can come of the electrons changing their state as the atoms move.", "The remaining notes are on the crystal's structure and ground state.", "The crystal lies 46 meV per atom above another structure of this formula, a measured one (COD 2107061) in space group Pnma.", "The ground state's moments on plutonium are the spins alone, without the orbital moments that spin–orbit coupling brings. The real moments on plutonium, and their order, may be quite different, or they may vanish."]}, "run_times": {"this_calculation": ["Drawing of randomly displaced supercells: 1 s on 4 vCPUs (AMD EPYC).", "r²SCAN single point, 50 runs (spin-polarised): from 2.3 min (30 atoms, 12 k-points) to 15 min (50 atoms, 12 k-points) on 16 vCPUs, summing to 5.6 h.", "r²SCAN single point, with its SCF unconverged, 2 runs (12 k-points, spin-polarised): 5.2 min (40 atoms) and 6.2 min (50 atoms) on 16 vCPUs (AMD EPYC).", "PBEsol+U single point, 5 runs (10 atoms, spin-polarised): from 3 s (4×4×4 k-mesh) to 12 s (6×6×6 k-mesh) on 4 vCPUs (AMD EPYC), summing to 29 s.", "PBEsol+U search for the lowest filling of the orbitals, 2 runs (10 atoms, 16 k-points, spin-polarised, light settings): 4 s each on 4 vCPUs (AMD EPYC).", "PBEsol+U relaxation (10 atoms, 4×4×4 k-mesh, spin-polarised, 4 steps): 11 s on 4 vCPUs (AMD EPYC).", "PBEsol+U single point with band energies, 3 runs (10 atoms, 6×6×6 k-mesh, spin-polarised): from 9 s (bands at 13 k-points) to 11 s (bands at 32 k-points) on 4 vCPUs (AMD EPYC), summing to 29 s.", "PBEsol+U DFPT permittivity and Born charges with their ground state (10 atoms, 5×5×5 k-mesh, 6×6×6 k-mesh for the field's response in a reduced basis, 10×10×10 k-mesh for the sum of the electric susceptibility, spin-polarised): 55 s on 16 vCPUs (AMD EPYC).", "phono3py, harmonic phonons, after a fit of force constants to given forces (5 atoms, 2,197 q-points): 10 s on 16 vCPUs (AMD EPYC).", "Together these used 93 vCPU-hours."]}}